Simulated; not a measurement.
{"material": "P-3m1 Ta₂C(10-10) on P6₃/mmc VP(10-10)", "family": "joints between two conductors", "design": {"substrate": "VP", "film": "Ta2C", "fit": 1}, "method": "One abrupt interface between two stoichiometric slabs in vacuum, at 0 K, with the film strained to the substrate. Indices are on the axes of each space group's standard setting. Each crystal was relaxed beforehand in r²SCAN+rVV10 in VASP. The learned potential PET-MAD ranked its faces and endings, and with D3 chose the arrangement, and but for magnetic metals and some other magnets set the film's thinning and inner displacements and each slab's far face, which DFT holds as they are. r²SCAN+rVV10 in our DFT code (PAW, 480 eV, dipole correction) relaxed up to 6 Å on each side of the interface, and the same atoms of each slab alone, for up to three pairs of endings. The values are those of the pair with the highest work of separation less the cost of its two cuts, which is the potential's less what the bare slabs gain in DFT.", "check_against_measurements": {"summary": "The works were compared with published values for 30 pairs. The 6 pairs of solid elements, whose values rest on estimated surface energies, were 0.27 J/m² off (root mean square), but the 24 of a metal on a carbide, nitride or boride, mostly measured as liquid drops and then raised by 28% (the median by which the solid metals' calculated surface energies exceed their liquids' measured surface tensions), were 1.3 J/m² too high on average, and their differences hardly beat predicting none (1.15 against 1.26 J/m²). The work functions of 41 faces, nearly all of elements, were 0.31 eV off, and 0.11 eV too low on average. Works between other compounds, and the distance, are unchecked. About a fifth of the library was added after this comparison: most of its magnets, ordered alloys and semimetals, every crystal of over 24 atoms, and those with Pr, Nd or a noble gas.", "properties": {"work of separation": {"bar": "missed, with an error in a change of 1.18 J/m², against a bar of 0.45 and 1.44 for predicting no change", "least_change_taken_as_resolved": "1.45 J/m²"}, "contact potential": {"bar": "missed, with an error in a change of 0.41 eV, against a bar of 0.30 and 0.82 for predicting no change", "least_change_taken_as_resolved": "0.45 eV"}}}, "warnings": ["Nothing tests how far the two crystals would react in time, or whether this interface could be grown. Other faces, endings or oxygen contents can give very different values."], "substrate": {"formula": "VP", "space_group": "P6_3/mmc", "lattice_lengths_A": [3.137, 3.137, 6.195], "face": "(10-10)", "cells_in_the_ending": 1, "outer_planes_before_relaxing": "P, V₂ at 0.9 Å, P at 1.8 Å, P at 2.7 Å", "on_the_relaxed_bare_face": "each element's outermost atom lies at a depth of 0.0 Å for P and 1.0 Å for V", "bare_work_function_eV": 4.91}, "film": {"formula": "Ta2C", "space_group": "P-3m1", "lattice_lengths_A": [3.103, 3.103, 4.935], "face": "(10-10)", "cells_in_the_ending": 1, "outer_planes_before_relaxing": "Ta, Ta at 0.9 Å, C at 1.8 Å, Ta at 2.7 Å", "on_the_relaxed_bare_face": "each element's outermost atom lies at a depth of 0.0 Å for Ta and 1.7 Å for C", "note": "The lattice lengths are the unstrained crystal's, and the bare levels the strained film's.", "bare_work_function_eV": 4.19}, "fit": "4 cells of Ta₂C(10-10) on 3 of VP(10-10), with [1-210] along [0001], in 58.3 Å² and 120 atoms; the film is strained by −0.2% and −4.7% in the plane and +1.7% along its normal", "values": {"work_of_separation_J_per_m2": 3.93, "shortest_distance_across_A": 2.27, "contact_potential_eV": -0.72}, "standard_errors": {}, "definitions": {"work_of_separation_J_per_m2": "The energy to part the interface into two relaxed slabs, with the film still strained.", "shortest_distance_across_A": "The shortest distance between an atom of the substrate and one of the film.", "contact_potential_eV": "The film's work function less the substrate's, on the bare faces that join."}, "search": ["the learned potential PET-MAD, with D3's dispersion, relaxed 30 placings of 3 pairs of endings, and has a work of separation of 4.25 J/m² for this one", "VP ends, before relaxing and in one cell of its face, in P, V₂ at 0.9 Å, P at 1.8 Å, P at 2.7 Å", "Ta₂C ends, before relaxing and in one cell of its face, in Ta, Ta at 0.9 Å, C at 1.8 Å, Ta at 2.7 Å"], "other_endings": ["in the same DFT with Ta₂C ending in C, Ta at 0.9 Å, Ta at 1.8 Å, C at 2.7 Å, which ranks 0.43 J/m² behind: contact potential +0.30 eV and work of separation 3.52 J/m², with a bare work function of 5.21 eV for Ta₂C and C–P nearest across (its joined cell's furthest atom, of P, moved 0.73 Å)", "in the same DFT with Ta₂C ending in Ta, C at 0.9 Å, Ta at 1.8 Å, Ta at 2.7 Å, which ranks 0.53 J/m² behind: contact potential −1.09 eV and work of separation 3.15 J/m², with a bare work function of 3.82 eV for Ta₂C and Ta–P nearest across (its joined cell's furthest atom, of Ta, moved 0.86 Å)"], "bonding": "shortest distance across 2.27 Å (Ta–P, the film's atom first); contacts within 1.17 times their covalent radii and 0.7 Å of both atoms' shortest: Ta–P 20.6 per nm² at 2.27–3.06 Å, Ta–V 15.4 per nm² at 2.61–3.24 Å", "structure": {"cell_A": [[0.0, 6.195, 0.0], [-9.412, 0.0, 0.0], [0.0, 0.0, 40.32]], "symbols": "P V V P P V V P P V V P P V V P P V V P P V V P P V V P P V V P P V V P P V V P P V V P P V V P P V V P P V V P P V V P C Ta Ta C Ta Ta C Ta Ta C Ta Ta C Ta Ta C Ta Ta C Ta Ta C Ta Ta C Ta Ta C Ta Ta C Ta Ta C Ta Ta C Ta Ta C Ta Ta C Ta Ta C Ta Ta C Ta Ta C Ta Ta C Ta Ta C Ta Ta", "substrate_atoms": 60, "positions_from_the_learned_potential_A": [[-4.71, 1.55, 6.92], [-6.28, 0.1, 7.98], [-6.28, 2.99, 7.98], [-4.71, 4.65, 8.66], [-6.27, 1.55, 9.75], [-4.71, 6.17, 10.58], [-4.71, 3.12, 10.58], [-3.14, 4.65, 11.48], [-4.71, 1.55, 12.37], [-6.27, 0.0, 13.28], [-6.27, 3.1, 13.28], [-4.71, 4.65, 14.19], [-6.28, 1.56, 15.08], [-4.71, 0.01, 15.95], [-4.7, 3.1, 15.94], [-3.14, 4.66, 16.85], [-4.71, 1.55, 17.75], [-6.25, 0.02, 18.59], [-6.11, 3.21, 18.63], [-4.71, 4.93, 19.72], [-1.57, 1.55, 6.92], [-3.14, 0.1, 7.98], [-3.14, 2.99, 7.98], [-1.57, 4.65, 8.66], [-3.14, 1.55, 9.75], [-1.57, 6.17, 10.58], [-1.57, 3.12, 10.58], [-0.0, 4.65, 11.48], [-1.57, 1.55, 12.37], [-3.14, 0.0, 13.28], [-3.14, 3.1, 13.28], [-1.57, 4.65, 14.19], [-3.13, 1.56, 15.08], [-1.56, 0.0, 15.98], [-1.56, 3.08, 15.99], [-9.41, 4.67, 16.89], [-1.63, 1.51, 17.85], [-3.17, 0.03, 18.59], [-3.3, 3.19, 18.63], [-1.46, 4.34, 19.33], [-7.85, 1.55, 6.92], [-0.0, 0.1, 7.98], [-0.0, 2.99, 7.98], [-7.84, 4.65, 8.66], [-9.41, 1.55, 9.75], [-7.85, 6.17, 10.58], [-7.84, 3.12, 10.58], [-6.28, 4.65, 11.48], [-7.84, 1.55, 12.37], [-9.41, 0.0, 13.28], [-9.41, 3.1, 13.28], [-7.84, 4.65, 14.19], [-9.41, 1.54, 15.09], [-7.84, 0.0, 15.98], [-7.85, 3.08, 15.99], [-6.27, 4.67, 16.84], [-7.77, 1.51, 17.86], [-9.41, 6.17, 18.92], [-9.4, 2.97, 18.5], [-7.94, 4.36, 19.39], [-3.66, 2.26, 33.4], [-0.06, 3.81, 32.72], [-2.42, 2.25, 31.77], [-3.63, 0.71, 30.88], [-0.13, 2.26, 29.93], [-2.43, 0.71, 29.03], [-3.64, 2.26, 28.13], [-0.14, 3.82, 27.22], [-2.43, 2.25, 26.3], [-3.64, 0.7, 25.4], [-0.13, 2.27, 24.46], [-2.42, 0.71, 23.61], [-3.57, 2.21, 22.63], [-0.03, 3.87, 21.53], [-2.26, 2.15, 20.81], [-8.37, 2.26, 33.4], [-4.77, 3.81, 32.72], [-7.13, 2.25, 31.77], [-8.33, 0.71, 30.88], [-4.83, 2.26, 29.93], [-7.13, 0.71, 29.03], [-8.34, 2.26, 28.13], [-4.84, 3.82, 27.22], [-7.14, 2.25, 26.3], [-8.35, 0.71, 25.39], [-4.83, 2.24, 24.47], [-7.12, 0.75, 23.6], [-8.33, 2.3, 22.64], [-4.81, 3.69, 21.81], [-7.26, 2.13, 20.75], [-3.66, 5.35, 33.4], [-0.06, 0.71, 32.72], [-2.42, 5.35, 31.77], [-3.63, 3.81, 30.88], [-0.13, 5.36, 29.93], [-2.43, 3.81, 29.03], [-3.64, 5.36, 28.13], [-0.14, 0.72, 27.22], [-2.43, 5.34, 26.3], [-3.64, 3.8, 25.39], [-0.13, 5.35, 24.48], [-2.42, 3.78, 23.58], [-3.68, 5.34, 22.76], [-0.1, 0.74, 21.82], [-2.45, 5.39, 21.09], [-8.37, 5.35, 33.4], [-4.77, 0.71, 32.72], [-7.13, 5.35, 31.77], [-8.33, 3.81, 30.88], [-4.83, 5.36, 29.93], [-7.13, 3.81, 29.03], [-8.34, 5.36, 28.13], [-4.84, 0.72, 27.22], [-7.14, 5.34, 26.3], [-8.34, 3.81, 25.39], [-4.86, 5.35, 24.48], [-7.14, 3.79, 23.57], [-8.35, 5.37, 22.71], [-4.74, 0.72, 21.6], [-6.94, 5.43, 21.13]], "relaxed_positions_A": [[-4.71, 1.55, 6.92], [-6.28, 0.1, 7.98], [-6.28, 2.99, 7.98], [-4.71, 4.65, 8.66], [-6.27, 1.55, 9.75], [-4.71, 6.17, 10.58], [-4.71, 3.12, 10.58], [-3.14, 4.65, 11.48], [-4.71, 1.55, 12.37], [-6.27, 0.0, 13.28], [-6.27, 3.1, 13.28], [-4.71, 4.65, 14.19], [-6.29, 1.56, 15.08], [-4.71, 0.01, 15.96], [-4.71, 3.1, 15.96], [-3.15, 4.67, 16.87], [-4.72, 1.56, 17.76], [-6.24, 0.04, 18.63], [-6.11, 3.2, 18.68], [-4.72, 4.92, 19.76], [-1.57, 1.55, 6.92], [-3.14, 0.1, 7.98], [-3.14, 2.99, 7.98], [-1.57, 4.65, 8.66], [-3.14, 1.55, 9.75], [-1.57, 6.17, 10.58], [-1.57, 3.12, 10.58], [-0.0, 4.65, 11.48], [-1.57, 1.55, 12.37], [-3.14, 0.0, 13.28], [-3.14, 3.1, 13.28], [-1.57, 4.65, 14.19], [-3.13, 1.56, 15.08], [-1.57, -0.0, 16.0], [-1.56, 3.08, 16.01], [-9.41, 4.65, 16.9], [-1.64, 1.5, 17.88], [-3.19, 0.05, 18.63], [-3.3, 3.18, 18.65], [-1.47, 4.31, 19.37], [-7.85, 1.55, 6.92], [-0.0, 0.1, 7.98], [-0.0, 2.99, 7.98], [-7.84, 4.65, 8.66], [-9.41, 1.55, 9.75], [-7.85, 6.17, 10.58], [-7.84, 3.12, 10.58], [-6.28, 4.65, 11.48], [-7.84, 1.55, 12.37], [-9.41, 0.0, 13.28], [-9.41, 3.1, 13.28], [-7.84, 4.65, 14.19], [-9.41, 1.54, 15.11], [-7.84, -0.0, 16.01], [-7.85, 3.08, 16.02], [-6.27, 4.66, 16.87], [-7.77, 1.5, 17.91], [-9.41, 6.18, 18.98], [-9.41, 2.96, 18.5], [-7.96, 4.31, 19.43], [-3.62, 2.25, 33.45], [-0.02, 3.8, 32.76], [-2.38, 2.25, 31.82], [-3.59, 0.71, 30.93], [-0.09, 2.26, 29.97], [-2.39, 0.7, 29.08], [-3.6, 2.26, 28.17], [-0.1, 3.81, 27.26], [-2.39, 2.24, 26.35], [-3.61, 0.69, 25.45], [-0.1, 2.27, 24.51], [-2.4, 0.69, 23.64], [-3.55, 2.21, 22.66], [-0.04, 3.87, 21.6], [-2.24, 2.14, 20.81], [-8.33, 2.25, 33.45], [-4.73, 3.8, 32.76], [-7.09, 2.25, 31.82], [-8.3, 0.71, 30.93], [-4.8, 2.26, 29.97], [-7.1, 0.7, 29.08], [-8.31, 2.26, 28.17], [-4.8, 3.81, 27.26], [-7.1, 2.24, 26.35], [-8.31, 0.71, 25.44], [-4.79, 2.24, 24.52], [-7.11, 0.75, 23.62], [-8.32, 2.28, 22.67], [-4.82, 3.67, 21.85], [-7.35, 2.05, 20.66], [-3.62, 5.35, 33.45], [-0.02, 0.7, 32.76], [-2.38, 5.35, 31.82], [-3.59, 3.8, 30.93], [-0.09, 5.35, 29.97], [-2.39, 3.8, 29.08], [-3.6, 5.35, 28.17], [-0.1, 0.72, 27.26], [-2.39, 5.34, 26.35], [-3.6, 3.8, 25.44], [-0.1, 5.35, 24.53], [-2.4, 3.78, 23.6], [-3.68, 5.32, 22.8], [-0.12, 0.73, 21.88], [-2.48, 5.4, 21.09], [-8.33, 5.35, 33.45], [-4.73, 0.7, 32.76], [-7.09, 5.35, 31.82], [-8.3, 3.8, 30.93], [-4.8, 5.35, 29.97], [-7.1, 3.8, 29.08], [-8.31, 5.35, 28.17], [-4.8, 0.72, 27.26], [-7.1, 5.34, 26.35], [-8.31, 3.8, 25.44], [-4.83, 5.34, 24.53], [-7.12, 3.77, 23.61], [-8.34, 5.36, 22.75], [-4.77, 0.71, 21.72], [-6.93, 5.39, 21.15]], "largest_force_eV_per_A": 0.011}, "run_times": ["structure search with the learned potential PET-MAD and D3 (120 atoms): 195 s on 16 vCPUs (AMD EPYC).", "r²SCAN+rVV10 relaxation of a slab in our DFT code, 7 runs (60 to 120 atoms): 81 to 931 s each on 16 vCPUs (Intel Xeon).", "r²SCAN+rVV10 single point of a slab in our DFT code, 7 runs (60 to 120 atoms): 72 to 324 s each on 16 vCPUs (Intel Xeon)."]}